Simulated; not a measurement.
{"formula": "CrB4", "space_group": "Pnnm", "property": "Seebeck coefficient against doping and temperature", "of": {"carriers": "holes"}, "method": {"name": "Boltzmann equation at a constant relaxation time, on r²SCAN's bands with spin–orbit coupling", "program": "The DFT code and BoltzTraP2 26.3.1", "known_error": "In our tests on six undoped semimetals at 300 K, it had the wrong sign in four, and missed the measured coefficients by 9 to 177 μV/K. Our only test on a doped crystal whose bands overlap by over 0.1 eV in r²SCAN was Cu₃SbSe₄, which is really a semiconductor, and there it missed measured coefficients by up to 340 μV/K."}, "notes": ["BoltzTraP2 interpolated the bands from 624 k-points that symmetry leaves distinct, and misses further points near the edges by about 12 meV.", "Each mass is that of one parabolic band with as many holes and the same conductivity or Seebeck coefficient. Those are of the holes alone, and count the undoped crystal's own among them.", "The values without an axis are for grains of all orientations side by side.", "While one sign of carrier conducts, the coefficient depends on how the relaxation time changes with energy, and not on its length. The second set of values has scattering in proportion to the density of states, which in doped crystals missed measurements by more, nearly always falling short, and sometimes had the wrong sign. Among undoped semimetals it had the measured sign in CoSi, NbP, NbAs and TaAs, but on r²SCAN's bands not in Fe₂VAl.", "Doping only moves the Fermi level in the static crystal's bands, which is crude at 10²¹ per cm³. Phonon drag and polarons are left out, and whether the crystal can be so doped or so heated isn't calculated."], "caution": "Some of these results are doubtful; see the notes after them.", "structure": {"cell": {"a": 4.705, "b": 5.445, "c": 2.846}, "sites": [["Cr", "2a", 0, 0, 0], ["B", "4g", 0.1633, 0.3683, 0], ["B", "4g", 0.2256, 0.6804, 0]], "relaxed_in": "r²SCAN", "starting_structure": "a calculated one from the Materials Project"}, "values": {"seebeck_coefficient_microvolt_per_K": null}, "ground_state": {"method": "r²SCAN", "program": "dft", "energy_above_hull_meV_per_atom": 0, "magnetic_order": "none"}, "notes_on_the_results": {"notes": ["The interpolation misses further points near the edges by about 12 meV, which is more than our check allows. So the figures are only a guide, and aren't counted as this crystal's values.", "The undoped crystal's own electrons and holes change the coefficient by 10 μV/K or more up to 10²¹ per cm³ at 300 K, up to 10²¹ at 600 K and up to 10²¹ at 900 K, and the second set's often at heavier doping and lower temperature too. Those values, of which some even have their sign reversed, hang on the overlap, and on giving electrons and holes the same relaxation time. r²SCAN can close a real gap.", "The bands have an overlap of 0.51 eV, against an overlap of 0.52 eV without spin–orbit coupling. A narrow gap or an overlap can change much with the method, and these results with it.", "Within 0.3 eV of their top, the valence bands have maxima at a point near k = (0, 0.21, 0) (2 valleys). Here k is in the reciprocal axes of the conventional cell. Valleys with a barrier of under 15 meV between them count as one.", "If the real crystal has a gap, even HSE06 may leave it too narrow or closed, since the structure was relaxed without one, which can move the bonds that set it.", "The undoped values hang on the overlap, and the coefficient above all on the assumption that electrons and holes have the same relaxation time.", "The highest power factor is sought among the dopings of 10¹⁷ to 10²¹ per cm³ that give the coefficient the carriers' own sign, and leave the Fermi level within 0.5 eV of the overlap. At 600 and 900 K it is still rising at one of those limits. At 300 K there is no such doping. At 600 and 900 K its coefficient is under 100 μV/K in size, so the carriers' own conduction of heat would leave a poor thermoelectric."]}, "run_times": {"this_property": ["r²SCAN+SOC single point with band energies, 3 runs (10 atoms, 720 k-points): from 29 s (bands at 105 k-points) to 45 s (bands at 292 k-points) on 16 vCPUs, summing to 1.8 min.", "BoltzTraP2, band interpolation and Boltzmann transport (10 atoms, 6 bands, 624 irreducible k-points): 9 s on 4 vCPUs (Intel Xeon).", "BoltzTraP2, band interpolation and search for valleys (10 atoms, 6 bands, 624 irreducible k-points): 6 s on 4 vCPUs (Intel Xeon).", "Together these used 30 vCPU-minutes."]}}